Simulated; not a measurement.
{"formula": "Ru7IrO16", "space_group": "Immm", "property": "surface energy and work function", "of": {"face": "(0 1 1)", "terminations": ["half a plane of Ru, with O at 0.31 Å, RuO2 at 0.71 Å, O at 1.10 Å, Ru at 1.41 Å, O at 1.73 Å, RuO2 at 2.12 Å, O at 2.52 Å, Ru at 2.83 Å, O at 3.15 Å and IrO2 at 3.54 Å beneath it as cut", "half a plane of Ru, with O at 0.32 Å, RuO2 at 0.71 Å, O at 1.11 Å, Ru at 1.42 Å, O at 1.74 Å and IrO2 at 2.12 Å beneath it as cut"]}, "method": {"name": "r²SCAN on a slab", "program": "dft", "known_error": "In our r²SCAN tests on four faces of Fe and Ni, work functions were 0.25 to 1.0 eV too low, and Fe's mean surface energy matched measurement; other magnets' are untested."}, "notes": ["Those differ slightly, which adds to the error of any difference between the runs, and can by itself fail a check.", "The slab was started in the crystal's magnetic order, and no other was tried at the face.", "The surface stress is rough: in our test on one face of a metal, it went from 0.8 to 1.9 N/m with the mesh and the thickness.", "The moments are sizes, for each element's outermost atoms, however deep those lie. Each is within a sphere whose radius is about 0.4 of its atom's shortest bond, so a change in that bond at the face changes the value by that alone.", "The cut leaves half of one plane on each side, and a face that ends in a whole plane can have very different values.", "The cut breaks 15.7 Ru–O (1.93 to 2.00 Å) bonds per nm², for the two new faces together.", "The slab's two sides differ, so its energy and stress are their means, and any pair of numbers is in the order of the terminations.", "The slab is bare and stoichiometric. A learned potential (PET-OMat) chose its cut and starting positions, from which r²SCAN relaxed it, with its middle held. A reconstruction may have been missed, and no other thickness was tried.", "The values leave out spin–orbit coupling.", "The remaining notes are on the crystal's structure and ground state.", "Without a U, r²SCAN can turn an insulating oxide or halide with moments into a metal.", "The magnetic orders were compared without spin–orbit coupling, which is strong on Ru, and can change which is lowest.", "r²SCAN can give a metal moments that are too large, or that the real one lacks, and can choose the wrong order."], "values": {"mean_surface_energy_J_per_m2": 1.93, "work_function_eV": [4.99, 4.98], "mean_tensile_surface_stress_averaged_over_directions_N_per_m": -0.3, "outer_atoms_move_out_from_slab_middle_A": [{"Ru": -0.22}, {"Ru": -0.21}], "moment_within_spheres_of_topmost_atoms_μB": [{"Ru": 0.46}, {"Ru": 0.45}], "their_moment_within_spheres_in_the_crystal_μB": [{"Ru": 0.69}, {"Ru": 0.69}]}, "structure": {"cell": {"a": 6.351, "b": 6.353, "c": 12.48}, "sites": [["Ru", "2a", 0, 0, 0], ["Ru", "4i", 0, 0, 0.2495], ["Ru", "4j", 0.5, 0, 0.1246], ["Ru", "4j", 0.5, 0, 0.3746], ["Ir", "2c", 0.5, 0.5, 0], ["O", "4e", 0.3042, 0, 0], ["O", "4f", 0.1944, 0.5, 0], ["O", "8l", 0, 0.1956, 0.1251], ["O", "8l", 0, 0.1943, 0.3746], ["O", "8m", 0.3055, 0, 0.2497]], "relaxed_in": "r²SCAN", "starting_structure": "an ordered model of a disordered alloy, made by putting other elements into a structure from the Materials Project or the Crystallography Open Database and relaxing it with the learned potential PET-OMat", "slab": {"atoms": 96, "thickness_A": 11.3, "surface_cell": {"a": 7.69, "b": 11.82, "gamma": 78.1}}}, "ground_state": {"method": "r²SCAN", "program": "dft", "energy_above_hull_meV_per_atom": 0, "magnetic_order": "ferrimagnetic"}, "notes_on_the_results": {"notes": ["Another cut of this face gives 1.92 J/m², as the mean of its two sides.", "Another cut of this face gives 1.95 J/m², as the mean of its two sides.", "Another cut of this face gives 1.96 J/m²."]}, "run_times": {"this_property": ["The learned potential PET-OMat, first guess at the structure, which DFT may not use (24 atoms): 9 s on 4 vCPUs (AMD EPYC).", "The learned potential PET-OMat, screening and relaxations of candidate slabs, 3 runs (at most 96 atoms): from 78 s (1 face) to 5.6 min (12 faces) on 16 vCPUs (AMD EPYC), summing to 10 min.", "r²SCAN relaxation in a fixed cell, 4 runs (spin-polarised, cell with vacuum): from 1.7 min (48 atoms, 36 k-points, 5 steps) to 3.5 min (96 atoms, 18 k-points, 6 steps) on 16 vCPUs (AMD EPYC), summing to 10 min.", "r²SCAN single point, 2 runs (spin-polarised, cell with vacuum): 8.9 min (48 atoms, 81 k-points) and 20 min (96 atoms, 45 k-points) on 16 vCPUs (AMD EPYC).", "r²SCAN single point (96 atoms, 40 k-points, spin-polarised, cell with vacuum): 16 min on 32 vCPUs (AMD EPYC).", "r²SCAN single point, 6 runs (spin-polarised): from 1.7 min (24 atoms, 972 k-points) to 7.3 min (48 atoms, 480 k-points) on 16 vCPUs, summing to 20 min.", "r²SCAN single point, 2 runs (96 atoms, 40 k-points, spin-polarised, cell with vacuum): 6.8 to 13 min each on 32 vCPUs.", "r²SCAN relaxation in a fixed cell, 3 runs (96 atoms, 20 k-points, spin-polarised, cell with vacuum): from 76 min (6 steps) to 86 min (8 steps) on 16 vCPUs (AMD EPYC), summing to 4.1 h.", "Together these used 103 vCPU-hours.", "These runs were for 7 cuts of its faces together."]}}